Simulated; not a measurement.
{"formula": "Ag2SiS3", "space_group": "Cc", "property": "Raman spectrum", "method": {"name": "harmonic modes at Γ, from force constants, Born charges and Raman tensors by perturbation theory in r²SCAN, with Placzek's formula for a powder's areas at 532 nm and 300 K, off resonance", "program": "The DFT code, with our own scripts for the modes, their symmetries and their areas", "known_error": "In our tests on 40 insulators, half of 110 measured Raman lines were met within 1.4%, and nine in ten within 7%; the line of largest area was the one that is measured strongest in 8 of 10 crystals (whose spectra we took from memory), and no efficiency was set against a measured one."}, "notes": ["Strongest means of largest area. Widths aren't calculated, and a narrow line may stand taller.", "Only a few kinds of bond are examined in naming a mode's motion, so it may also stretch others.", "Stability away from Γ wasn't calculated.", "The remaining notes are on the crystal's structure and ground state.", "r²SCAN puts Cu's and Ag's filled d levels too high, so such a compound's gap is typically 0.6 to 1.1 eV too narrow, and can close."], "caution": "Some of these results are doubtful; see the notes after them.", "values": {"lines_allowed_by_symmetry": 33, "strongest_line_cm-1": 351, "strongest_line_percent_of_area": 25, "strongest_line_efficiency_1e-9_per_cm_per_sr": 1100, "total_efficiency_1e-9_per_cm_per_sr": 4400, "lines": [{"frequency_cm-1": 23, "symmetry": "A′", "area_percent_of_strongest": null, "kinetic_energy_and_motion": "Ag 85%"}, {"frequency_cm-1": 31, "symmetry": "A″", "area_percent_of_strongest": null, "kinetic_energy_and_motion": "Ag 91%"}, {"frequency_cm-1": 39, "symmetry": "A′", "area_percent_of_strongest": null, "kinetic_energy_and_motion": "Ag 92%"}, {"frequency_cm-1": 41, "symmetry": "A″", "area_percent_of_strongest": null, "kinetic_energy_and_motion": "Ag 89%"}, {"frequency_cm-1": 42, "symmetry": "A″", "area_percent_of_strongest": null, "kinetic_energy_and_motion": "Ag 93%"}, {"frequency_cm-1": 43, "symmetry": "A′", "area_percent_of_strongest": null, "kinetic_energy_and_motion": "Ag 87%"}, {"frequency_cm-1": 61, "symmetry": "A″", "area_percent_of_strongest": 2, "kinetic_energy_and_motion": "Ag 90%"}, {"frequency_cm-1": 69, "symmetry": "A′", "area_percent_of_strongest": 27, "kinetic_energy_and_motion": "Ag 77%, S 16%"}, {"frequency_cm-1": 74, "symmetry": "A″", "area_percent_of_strongest": 3, "kinetic_energy_and_motion": "Ag 92%"}, {"frequency_cm-1": 107, "symmetry": "A′", "area_percent_of_strongest": 37, "kinetic_energy_and_motion": "Ag 52%, S 37%"}, {"frequency_cm-1": 117, "symmetry": "A′", "area_percent_of_strongest": 14, "kinetic_energy_and_motion": "S 39%, Ag 36%, Si 25%"}, {"frequency_cm-1": 141, "symmetry": "A″", "area_percent_of_strongest": 6, "kinetic_energy_and_motion": "S 46%, Ag 36%, Si 18%"}, {"frequency_cm-1": 150, "symmetry": "A″", "area_percent_of_strongest": 2, "kinetic_energy_and_motion": "S 65%, Si 25%"}, {"frequency_cm-1": 186, "symmetry": "A′", "area_percent_of_strongest": 13, "kinetic_energy_and_motion": "S 90%"}, {"frequency_cm-1": 191, "symmetry": "A″", "area_percent_of_strongest": "<1", "kinetic_energy_and_motion": "S 87%"}, {"frequency_cm-1": 198, "symmetry": "A′", "area_percent_of_strongest": 2, "kinetic_energy_and_motion": "S 63%, Si 24%"}, {"frequency_cm-1": 220, "symmetry": "A′", "area_percent_of_strongest": 15, "kinetic_energy_and_motion": "S 89%"}, {"frequency_cm-1": 226, "symmetry": "A″", "area_percent_of_strongest": 10, "kinetic_energy_and_motion": "S 82%"}, {"frequency_cm-1": 232, "symmetry": "A′", "area_percent_of_strongest": 27, "kinetic_energy_and_motion": "S 83%"}, {"frequency_cm-1": 237, "symmetry": "A″", "area_percent_of_strongest": 13, "kinetic_energy_and_motion": "S 91%"}, {"frequency_cm-1": 253, "symmetry": "A′", "area_percent_of_strongest": 21, "kinetic_energy_and_motion": "S 81%"}, {"frequency_cm-1": 253, "symmetry": "A″", "area_percent_of_strongest": 9, "kinetic_energy_and_motion": "S 88%"}, {"frequency_cm-1": 264, "symmetry": "A″", "area_percent_of_strongest": 30, "kinetic_energy_and_motion": "S 88%"}, {"frequency_cm-1": 274, "symmetry": "A′", "area_percent_of_strongest": 2, "kinetic_energy_and_motion": "S 84%"}, {"frequency_cm-1": 289, "symmetry": "A″", "area_percent_of_strongest": 4, "kinetic_energy_and_motion": "S 80%, Si 20%"}, {"frequency_cm-1": 351, "symmetry": "A′", "area_percent_of_strongest": 100, "kinetic_energy_and_motion": "S 87%"}, {"frequency_cm-1": 378, "symmetry": "A″", "area_percent_of_strongest": "<1", "kinetic_energy_and_motion": "S 85%; stretches Si–S"}, {"frequency_cm-1": 387, "symmetry": "A′", "area_percent_of_strongest": 3, "kinetic_energy_and_motion": "S 59%, Si 41%; stretches Si–S"}, {"frequency_cm-1": 422, "symmetry": "A″", "area_percent_of_strongest": "<1", "kinetic_energy_and_motion": "Si 61%, S 39%; stretches Si–S"}, {"frequency_cm-1": 474, "symmetry": "A″", "area_percent_of_strongest": 2, "kinetic_energy_and_motion": "Si 51%, S 49%; stretches Si–S"}, {"frequency_cm-1": 513, "symmetry": "A′", "area_percent_of_strongest": 59, "kinetic_energy_and_motion": "Si 53%, S 47%; stretches Si–S"}, {"frequency_cm-1": 575, "symmetry": "A″", "area_percent_of_strongest": "<1", "kinetic_energy_and_motion": "Si 65%, S 35%; stretches Si–S"}, {"frequency_cm-1": 576, "symmetry": "A′", "area_percent_of_strongest": 1, "kinetic_energy_and_motion": "Si 65%, S 35%; stretches Si–S"}], "optical_modes_by_where_symmetry_allows_them": {"Raman and infrared": "16A′ + 17A″"}, "mean_electronic_permittivity": 6.23}, "structure": {"cell": {"a": 6.601, "b": 12.344, "c": 6.428, "beta": 103.86}, "sites": [["Ag", "4a", 0, 0.0999, 0], ["Ag", "4a", 0.0319, 0.2621, 0.5146], ["Si", "4a", 0.4778, 0.0792, 0.4841], ["S", "4a", 0.1036, 0.4399, 0.3373], ["S", "4a", 0.1292, 0.282, 0.9156], ["S", "4a", 0.1543, 0.0806, 0.4098]], "relaxed_in": "r²SCAN", "starting_structure": "a calculated one from the Open Quantum Materials Database"}, "ground_state": {"method": "r²SCAN", "program": "dft", "energy_above_hull_meV_per_atom": 14, "magnetic_order": "none"}, "notes_on_the_results": {"notes": ["Its lines under 50 cm⁻¹ aren't counted among the strongest, in the shares or in the efficiencies. They lie close to the laser's own line, and their areas go nearly as the inverse square of an unsure frequency. As calculated, and in percent of the strongest line above 50 cm⁻¹, those areas are 6 at 23, 3 at 31, 16 at 39, under 1 at 41, 3 at 42 and 2 at 43 cm⁻¹.", "In the vibration at 351 cm⁻¹, with the largest move of an atom taken as 0.1 Å, the first-order changes of length include +0.02 to +0.09 Å for Si–S (2.07 to 2.23 Å long, and changing most at 2.23) and −0.09 to 0.00 Å for Ag–S (2.51 to 2.64 Å long, and changing most at 2.62).", "For the three strongest lines above 50 cm⁻¹, the sites with at least 15% of the kinetic energy are: S1 (52%) and S3 (27%) in the A′ line at 351 cm⁻¹; Si (53%) and S2 (32%) in the A′ line at 513 cm⁻¹; Ag2 (34%) and Ag1 (18%) in the A′ line at 107 cm⁻¹. An element's sites are numbered in the structure's order.", "With a least direct gap of only 1.89 eV in r²SCAN, the Raman strengths are rough, and in our test a gap of 1.2 eV gave ZnO the wrong strongest line. They grow fast as a gap narrows, so any error in the gap shows in them, and a laser of 2.33 eV that is near the real gap, or above it, gives other strengths, by resonance.", "Polar modes are given at their transverse frequencies, with only the Raman area that is scattered within about 15 cm⁻¹ of those. Their longitudinal and oblique waves scatter at other frequencies, up to 608 cm⁻¹, and are left out of the lines, the total and the shares.", "The remaining notes are on the crystal's structure and ground state.", "Started from a learned potential's guess instead, DFT relaxes the crystal into another form, with space group Cc and 20.89 Å³ per atom, which is 10 meV per atom lower.", "Another structure of this formula, one from the Materials Project in space group P2_1/c, lies 11 meV per atom below the crystal."]}, "run_times": {"this_property": ["r²SCAN DFPT Γ-point phonons, permittivity and Born charges with their ground state (12 atoms, 80 k-points, further k-points of its own for the field's response): 81 s on 16 vCPUs (AMD EPYC).", "r²SCAN DFPT Raman tensors and χ⁽²⁾ with their ground state (12 atoms, 4×4×4 k-mesh, 6×6×6 k-mesh for the density and further k-points of its own for the field's response): 6.0 min on 16 vCPUs (Intel Xeon).", "Together these used 2.0 vCPU-hours."]}}